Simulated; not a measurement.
{"formula": "Na3As", "space_group": "P6_3/mmc", "property": "point defect", "of": {"defect": "interstitial H"}, "method": {"name": "r²SCAN supercell at one k-point, searched from several starting structures in PBEsol, corrected for its size, and set against HSE06's band edges", "program": "VASP 6.6.1, with our DFT code for the band edges and the permittivity, and pydefect 0.10.1 for the correction", "known_error": "Hydrogen's levels were 0.07 eV from measured ones on average in eight semiconductors; formation energies were 0.5 eV off for Schottky and Frenkel pairs, nearly all in halides, and a like calculation of neutral oxygen vacancies was 0.8 eV off."}, "notes": ["Charges from +1 to −1 were calculated, in a supercell of 48 atoms whose images lie 10.1 Å apart. There, at one mean-value k-point, away from Γ, VASP relaxed ten defect structures with PBEsol, and then, with r²SCAN, the best at each charge that the defect held. A relaxation stops, often at its first step in the second functional, once it is predicted to gain under 4 meV more in the first or 8 meV in the second, and that gain is counted. One that runs out of steps may have up to 50 meV left. The size correction (after Kumagai and Oba) uses a static permittivity of 12.2 to 13.4 by axis.", "Aligned by the mean electrostatic potential, HSE06's valence-band top lies 0.23 eV below r²SCAN's, and its conduction-band bottom 0.18 eV below r²SCAN's, whose gap is 0.69 eV with the supercell's settings. Unless it is said below, a deep level stays put while those edges move, so its depth changes by that edge's shift.", "H₂ is taken as no richer than at 1000 K and 1 bar, and all else is at 0 K.", "Only its likeliest places were calculated, so a lower one may have been missed. Only the nearest neighbours are listed, so longer bonds may be left out."], "values": {"host_band_gap_eV": 0.74, "stable_charges": [1, 0], "transition_levels": [{"charges": "+1/0", "above_valence_band_eV": 0.73, "below_conduction_band_eV": 0.01, "kind": "shallow donor"}], "formation_energy_with_fermi_level_at_valence_band_top_eV": {"+1": 0.36, "0": 1.09, "-1": 2.05}, "formation_energy_with_fermi_level_in_mid_gap_eV": 0.73, "growth_for_these_energies": {"favours_the_defect": "most", "chemical_potentials_from_elements_at_0_K_eV": {"H": -0.71}, "in_equilibrium_with": ["H₂ gas at 1000 K and 1 bar"]}}, "structure": {"cell": {"a": 5.04, "c": 8.976}, "sites": [["Na", "2b", 0, 0, 0.25], ["Na", "4f", "1/3", "2/3", 0.5808], ["As", "2c", "1/3", "2/3", 0.25]], "relaxed_in": "r²SCAN", "starting_structure": "a calculated one from the Materials Project"}, "ground_state": {"method": "r²SCAN", "program": "our DFT code", "energy_above_hull_meV_per_atom": 0, "magnetic_order": "none"}, "notes_on_the_results": {"notes": ["The level (+1/0) is shallow: no deeper state of its electron was found by a search that began in PBEsol, and a hydrogen-like model with a calculated band mass of 0.12 free-electron masses binds it by under 0.01 eV. No negative state was found to be stable in the gap (though the crossing (+1/−1) lies only 0.10 eV inside the conduction band).", "At a charge of +1, it has 1 As at 1.56 Å.", "At a charge of −1 it or the atoms near it can rearrange, but the best such structure that was found misses being stable by 0.22 eV where it comes nearest: it has 4 Na at 2.16 to 2.58 Å.", "The remaining notes are on the crystal's structure and ground state.", "At its size, the gap in r²SCAN is typically 20 to 40% too narrow, by our tests, and can be under half the real one."]}, "run_times": {"this_property": ["Our DFT code, r²SCAN single point (8 atoms, 75 k-points): 5 s on 4 vCPUs (Intel Xeon).", "Our DFT code, HSE06 single point with band energies (8 atoms, 81 k-points, bands at 1 k-point): 29 s on 16 vCPUs (Intel Xeon).", "Our DFT code, r²SCAN single point with band energies (8 atoms, 144 k-points, bands at 4 k-points): 8 s on 4 vCPUs (Intel Xeon).", "Our DFT code, r²SCAN DFPT Γ-point phonons, permittivity and Born charges with their ground state (8 atoms, 320 k-points, further k-points of its own for the field's response): 54 s on 16 vCPUs (Intel Xeon).", "pydefect, finite-size charge corrections, 13 runs: 2 to 4 s each on 4 vCPUs (AMD EPYC), summing to 30 s.", "Its runs, timed or not, include those on the perfect crystal, and any on an element, but not those behind its hull of competing phases."]}}